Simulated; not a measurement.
{"formula": "AgAlTeS", "space_group": "I-42d", "property": "random alloy", "of": {"alloy": "AgAl(Te1-xSx)2", "x": 0.5}, "method": {"name": "r²SCAN+rVV10 on a special quasirandom cell of 96 atoms, at 0 K and without the entropy of mixing; the gap is HSE06's without spin–orbit coupling, self-consistent on one k-point, plus what a dense mesh adds in the end members, and with degenerate band edges averaged", "program": "The DFT code, and icet 4.0 for the arrangement", "known_error": "In our tests on 14 alloys of tetrahedral semiconductors, the gap (with spin–orbit coupling, where that was calculated) was on average 0.2 eV narrower than the measured one (mostly at low temperature)."}, "notes": ["The distances are means over each shared site's 4 nearest atoms.", "The formation energy is relative to fcc Ag, fcc Al, orthorhombic S₈ and trigonal Te."], "caution": "Some of these results are doubtful; see the notes after them.", "values": {"band_gap_eV": 2.0, "band_gap_with_spin_orbit_eV": 1.92, "gap_type": null, "bowing_at_this_x_eV": null, "end_members_gaps_in_this_structure_eV": {"AgAlTe2": 2.12, "AgAlS2": 3.19}, "mixing_energy_meV_per_atom": 40.4, "interaction_parameter_eV_per_shared_site": 0.323, "formation_energy_eV_per_atom": -0.608, "density_g_per_cm3": 4.86, "volume_Å3_per_atom": 25.15, "volume_above_vegards_law_percent": -0.6, "mean_nearest_neighbour_distances_Å": {"Ag–Te": 2.78, "Ag–S": 2.6, "Al–Te": 2.6, "Al–S": 2.28}}, "structure": {"cell": {"a": 6.037, "c": 11.043}, "sites": [["Ag", "4a", 0, 0, 0], ["Al", "4b", 0, 0, 0.5], [{"Te": 0.5, "S": 0.5}, "8d", 0.282, 0.25, 0.125]], "relaxed_in": "r²SCAN+rVV10", "starting_structure": "one between the relaxed AgAlTe2 and AgAlS2, both begun in the structure of AgAlTe2, which is a measured one from the Crystallography Open Database"}, "ground_state": {"method": "r²SCAN+rVV10", "program": "dft", "energy_above_hull_meV_per_atom": 70}, "notes_on_the_results": {"notes": ["The valence top has only 30% of its weight at Γ, unlike an end member's, so the gap counts as neither direct nor indirect. It may be narrower in a larger cell.", "The gap with spin–orbit coupling is HSE06's, less the 0.08 eV that the coupling takes from r²SCAN+rVV10's gap in this cell.", "The bowing has no value, since a band edge is unlike the end members'. Taken as they stand, the gaps would give 2.61 eV.", "Among measured and predicted phases the hull is of Al2S3 (I4_1/amd), AgAlTe2 (I-42d) and Ag2Te (P2_1/c), and lies 30 meV per atom below the end members in this structure, from which the mixing energy is taken.", "The structure is the supercell's average, in AgAlTe2's symmetry, and the atoms lie up to 0.70 Å from its sites. A learned potential took the relaxation's first steps, and DFT finished it."]}, "run_times": {"this_property": ["r²SCAN+rVV10 single point, 3 runs (8 atoms): from 4 s (3×3×3 k-mesh) to 10 s (36 k-points, spin-polarised) on 4 vCPUs (AMD EPYC), summing to 22 s.", "r²SCAN+rVV10 relaxation (8 atoms, 36 k-points, 5 steps): 13 s on 4 vCPUs (Intel Xeon).", "r²SCAN+rVV10 single point with band energies, 2 runs (8 atoms, 36 k-points): 5 s (bands at 3 k-points) and 12 s (bands at 49 k-points) on 4 vCPUs (AMD EPYC).", "r²SCAN+rVV10+SOC single point with band energies (8 atoms, 3×3×3 k-mesh, bands at 8 k-points): 13 s on 4 vCPUs (AMD EPYC).", "r²SCAN+rVV10+SOC single point with band energies (8 atoms, 3×3×3 k-mesh, with a search for the band edges over many further k-points): 25 s on 16 vCPUs (Intel Xeon).", "The learned potential PET-MAD, first guess at the structure, which DFT may not use (8 atoms): 15 s on 4 vCPUs (AMD EPYC).", "r²SCAN+rVV10 single point, 4 runs (8 atoms): from 8 s (245 k-points) to 29 s (96 k-points) on 4 vCPUs (Intel Xeon), summing to 73 s.", "r²SCAN+rVV10 relaxation (8 atoms, 75 k-points, 5 steps): 20 s on 4 vCPUs (Intel Xeon).", "r²SCAN+rVV10 relaxation (96 atoms, 2×2×2 k-mesh, 6 steps): 2.7 min on 16 vCPUs (Intel Xeon).", "r²SCAN+rVV10 single point with band energies, 4 runs (8 atoms): from 6 s (75 k-points, bands at 25 k-points) to 17 s (12 k-points, bands at 5 k-points) on 4 vCPUs (Intel Xeon), summing to 42 s.", "r²SCAN+rVV10 single point with band energies (96 atoms, 1 k-point, bands at 13 k-points): 3.1 min on 16 vCPUs (Intel Xeon).", "The learned potential PET-MAD, relaxations of the shaken end members, with the choice of their supercell (96 atoms): 33 s on 4 vCPUs (Intel Xeon).", "HSE06 single point with band energies, 4 runs (8 atoms, bands at 5 k-points): from 23 s (12 k-points) to 50 s (75 k-points) on 16 vCPUs (Intel Xeon), summing to 2.2 min.", "icet and the learned potential PET-MAD, search for a special quasirandom structure, and its relaxation to start DFT from (96 atoms): 54 s on 4 vCPUs (Intel Xeon).", "r²SCAN+rVV10+SOC single point with band energies, 2 runs (8 atoms, 12 k-points, bands at 5 k-points): 28 to 56 s each on 4 vCPUs (Intel Xeon).", "r²SCAN+rVV10+SOC single point with band energies (96 atoms, 1 k-point, bands at 1 k-point): 2.1 min on 16 vCPUs (Intel Xeon).", "HSE06 single point with unfolded bands (96 atoms, 1 k-point, bands at 3 k-points): 38 min on 32 vCPUs (Intel Xeon).", "Together these used 23 vCPU-hours.", "Of these, the runs added for a random alloy's supercell (methods run: r²SCAN+rVV10, a learned potential, HSE06, r²SCAN+rVV10+SOC) used 23 vCPU-hours.", "A calculation may also rest on runs that weren't added for it.", "Its runs, timed or not, include those on its pure end members."]}}